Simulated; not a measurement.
{"formula": "Ag2SnTe3", "space_group": "Cc", "property": "orbital make-up of the electronic states", "method": {"name": "r²SCAN+rVV10, with Löwdin's projections of the states", "program": "our DFT code", "known_error": "In our tests on 61 crystals, our DFT code and VASP agreed within 0.05 eV on a centre and 1 point on a share nine times in ten, but another choice of orbitals often changes a share by 10 to 60% of itself, and typically moves a centre by 0.1 eV, or by 0.3 for an early metal's d and 0.7 for a metal's p."}, "notes": ["Our DFT code projects the states on free atoms' orbitals, made orthogonal by Löwdin's method, and our own script averages over energy, so counts and shares are approximate.", "A shell's centre is the mean energy of the middle 80% of its filled states, over all its element's atoms, and its marks are the means around their 10% and 90% points. Its count includes its share of the bonds, so a formally empty shell has one too.", "Energies are from the valence-band top, and states are counted down to −12 eV, or −17 for Sn 5s, Sn 5p, Te 5s and Te 5p. A shell may have gaps between its marks, so its centre is a mean and needn't be a level. Weight in a distant band can pull a mark far out, and the centre too.", "The shares of the highest filled and the lowest empty state are means over any states that are degenerate with them. Those within 0.3 eV can differ, since a flatter band nearby can outweigh that state.", "The rest of the states lies in shells that aren't named, such as most elements' outer s, or in no orbital, as between the atoms. Most metals' empty p shells aren't projected on, so their neighbours' counts and shares take in part of that weight.", "These states are calculated without spin–orbit coupling, which would split Sn 5p and Te 5p, and could mix or swap the make-up of the band edges.", "The remaining notes are on the crystal's structure and ground state.", "r²SCAN+rVV10 puts Cu's and Ag's filled d levels too high, so such a compound's gap is typically 0.6 to 1.1 eV too narrow, and can close."], "values": {"filled_shells": {"Ag 4d": {"electrons_per_atom": 9.9, "centre_eV": -4.13, "lower_mark_eV": -4.8, "upper_mark_eV": -2.5}, "Sn 5s": {"electrons_per_atom": 1.4, "centre_eV": -8.33, "lower_mark_eV": -12.4, "upper_mark_eV": -5.2}, "Sn 5p": {"electrons_per_atom": 2.2, "centre_eV": null, "lower_mark_eV": null, "upper_mark_eV": -1.9}, "Te 5s": {"electrons_per_atom": 1.8, "centre_eV": -11.5, "lower_mark_eV": -12.4, "upper_mark_eV": -7.2}, "Te 5p": {"electrons_per_atom": 4.5, "centre_eV": -2.89, "lower_mark_eV": -5.3, "upper_mark_eV": -0.8}}, "shares_within_0.3_eV_of_the_valence_band_top_percent": {"Te 5p": 76, "Ag 4d": 18, "Sn 5p": 2, "Te 5s": 1, "Sn 5s": 1, "the rest": 3}, "shares_within_0.3_eV_of_the_conduction_band_bottom_percent": {"Te 5p": 58, "Sn 5s": 19, "Te 5s": 6, "Ag 4d": 5, "Sn 5p": 4, "the rest": 8}, "shares_of_the_highest_filled_state_percent": {"Te 5p": 76, "Ag 4d": 17, "Sn 5p": 2, "Sn 5s": 1, "the rest": 3}, "shares_of_the_lowest_empty_state_percent": {"Te 5p": 61, "Ag 4d": 12, "Sn 5s": 8, "Te 5s": 7, "Sn 5p": 1, "the rest": 11}}, "structure": {"cell": {"a": 7.773, "b": 13.669, "c": 7.814, "beta": 108.41}, "sites": [["Ag", "4a", 0, 0.0878, 0], ["Ag", "4a", 0.0363, 0.2592, 0.5285], ["Sn", "4a", 0.0391, 0.414, 0.034], ["Te", "4a", 0.3881, 0.0813, 0.1495], ["Te", "4a", 0.4082, 0.249, 0.6565], ["Te", "4a", 0.4105, 0.4144, 0.131]], "relaxed_in": "r²SCAN+rVV10", "starting_structure": "a calculated one from the Open Quantum Materials Database"}, "ground_state": {"method": "r²SCAN+rVV10", "program": "our DFT code", "energy_above_hull_meV_per_atom": 39, "magnetic_order": "none"}, "notes_on_the_results": {"notes": ["Part of Sn 5p lies far down, among the s bands, which pull its lower mark down to −11.6 eV, and can pull its centre too, which comes out at −4.62 eV, so neither is given as a value."]}, "run_times": {"this_property": ["Our DFT code, r²SCAN+rVV10 single point with density of states (12 atoms, 100 k-points, 648-point k-mesh for the density of states): 1.9 min on 16 vCPUs (AMD EPYC)."]}}